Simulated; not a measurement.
{"fragment": "SiHI", "formula": "SiHI", "covered_by": "Si*, 14 in the cell, or 14.4 a nm²", "face": "CsCl-type RuSi(110)", "about": "Part of a network of reactions for the thermal atomic layer deposition of RuSi on itself. The slab was cut from the crystal at rev-vdW-DF2's lattice (a = 2.931 Å), and is 6.3 Å thick, with its lowest 50% of atoms held and Ru and Si outermost. In rev-vdW-DF2 it had the lowest surface energy of 8 endings of 5 low-index faces that aren't polar, each in its smallest cell, at chemical potentials midway between those of the film's equilibria with its two neighbouring solids. In rev-vdW-DF2's tests of this slab with Cl, CO and an adatom, a finer k-mesh than the energies' moved an energy of adsorption by up to 0.03 eV (1.5%), a wider cell (where the site was the same) by 0.02 eV (1.1%), and more held layers by 0.04 eV (2.2%), where the percentages are of those energies' mean size. The film is taken to be this form of the crystal, though it may grow in another, or be amorphous.", "method": "Plane-wave PAW DFT in our DFT code. rev-vdW-DF2 made the structures and vibrations, from starts that learned potentials proposed, and r²SCAN+rVV10, optB88-vdW and RPBE are single points on those structures. optB88-vdW is close kin to rev-vdW-DF2, so their agreement shows little. RPBE has no dispersion, so it binds large fragments too weakly, to the slab and to each other. A star marks what is adsorbed. Energies are electronic, with no zero-point energy unless they say so. PET-MAD ran with D3 dispersion. The slab is Ru32Si32, with its lowest 32 atoms held, in a cell of 0.97 nm² by 25 Å, with a dipole correction. Its k-mesh is 2×2 shifted for structures and 3×3 for energies, which are extrapolated from a Gaussian smearing of 0.2 eV. Each energy had a search for lower electronic states. rev-vdW-DF2's also tested for a magnet, and the other methods have spin only where it found one. In a bond or a structure the slab's atoms are marked (s) and the layer's (l), and z is from the slab's highest atom under the layer alone. Atoms count as bonded within 1.22 times the sum of their covalent radii plus 0.1 Å, and hollows of different stacking aren't told apart. Wavenumbers are with the slab held still, so by the reduced mass the stretch of a bond to one of its atoms is too low, by up to about half where that atom is much the lighter. The layer is held still too, so the stretch of a heavy atom's bond to one of its light atoms can be several times too low. The layer serves as the surface. Its atoms stay near their places in the lowest arrangement found in which all touch the slab, and none of the slab's moves by over about 1.8 Å. Each energy is taken against that layer alone. Whatever the equation names is added to the whole layer. Whether such a layer would form, or last at a process's temperature, isn't tested here.", "the_layer_alone_in_rev-vdW-DF2": {"copies_by_their_bonds": {"Si to 1 Ru and 1 Si": 10, "Si to 2 Ru and 1 Si": 4}, "contacts_of_bonding_length_between_copies": {"Si–Si": 22}}, "known_errors": ["Against 9 binding energies of H, O and small molecules on Ru, Rh and Ir, derived from measurements, the mean absolute error was 0.33 eV (29% of the mean size) in rev-vdW-DF2, 0.49 (43%) in r²SCAN+rVV10, 0.33 (29%) in optB88-vdW and 0.29 (25%) in RPBE. In rev-vdW-DF2, all of them were too strong. RPBE's error is mostly that of NH₃ and two alkanes, which it binds too weakly or not at all. In rev-vdW-DF2, 7 differences between them of over 0.2 eV (0.61 on average) were 25% off, and 100% had the right sign. So rev-vdW-DF2 missed our pass mark (0.2 eV and 25%, with differences under 50% off and 85% right in sign). Trends between faces are barely tested. No measured case had a halogen, a precursor or a large ligand, or was on Mo or a compound.", "That check is of clean faces. Among spectators only two values were checked, water's binding among O on Ru and CO's barrier to burning among O on Rh (with 0.44 of a layer, against the measured 0.5), and the mean absolute error was 0.18 eV (20% of the mean size) in rev-vdW-DF2, 0.33 (37%) in r²SCAN+rVV10, 0.18 (21%) in optB88-vdW and 0.27 (30%) in RPBE. These are too few for a pass.", "A lower arrangement may exist. A fragment that is no step's reactant has seldom had such a start.", "Of 161 random states and tops on covered faces, a search twice as long from another seed found one lower by over 0.1 eV for 29 (18%), by 1.12 eV at most, and only a higher one for 25. It found one for 1 of the 2 that had none.", "In 14 random cases with no spin in the narrower cells, VASP's r²SCAN+rVV10 gave the saddles' heights over their two ends within 0.008 eV of this program's on average (1.0% of their mean size), and 0.04 eV at worst."], "search": "The learned potential PET-MAD relaxed 40 starts, and then 16 changes to the lowest. Another learned potential relaxed the lowest again, with more starts. DFT relaxed 5 of the proposed structures.", "reaction": "SiH4(g) + HI(g) → SiHI* + 2 H2(g)", "its_energy_eV": {"covered": {"rev-vdW-DF2": -1.2, "r²SCAN+rVV10": -1.24, "optB88-vdW": -1.3, "RPBE": -0.53, "range": "0.77 eV, 72% of their mean size (0.10 eV without RPBE)", "signs": "agree"}, "clean": {"rev-vdW-DF2": -1.83, "r²SCAN+rVV10": -1.87, "optB88-vdW": -1.76, "RPBE": -1.15}}, "rise_from_the_clean_face_eV": {"rev-vdW-DF2": 0.63, "r²SCAN+rVV10": 0.63, "optB88-vdW": 0.46, "RPBE": 0.63, "range": "0.17 eV, 29% of their mean size (0.17 eV without RPBE)", "signs": "agree"}, "in_rev-vdW-DF2": {"bonded": "Si to 2 Si", "bonded_on_the_clean_face": "Si to 2 Ru and 1 Si", "bonds_to_the_slab_Å": {"Si1–Si(l)": [2.32, 2.33]}, "own_bonds_Å": {"Si1–H2": 1.5, "Si1–I3": 2.49}, "bader_charge_e": -0.09, "bader_charges_e": {"Si1": 1.02, "H2": -0.61, "I3": -0.49}, "work_function_eV": {"the_layer_alone": 4.31, "with_it": 4.49}, "wavenumbers_cm-1": "27 32 77 261 289 380 515 663 2124", "structure_Å": "Si1 0.00 0.00 4.02; H2 0.26 -1.20 4.87; I3 -0.30 1.93 5.55; Si(l) -1.55 -0.10 2.30; Si(l) 1.59 0.35 2.35"}, "doubts": ["Some of these results are doubtful; see the notes after them."], "notes_on_the_results": {"doubts": ["SiHI* moves distant atoms of the slab or the layer by up to 0.44 Å, so its energy may include a change of the face itself."]}, "run_times": ["a search for a fragment's layers with the learned potential PET-MAD (84 atoms): 1,604 s on 16 vCPUs (AMD EPYC).", "anneals by molecular dynamics, and relaxations with a learned potential, and not DFT (78 atoms): 102 s on one shared H100.", "relaxations with a learned potential, and not DFT, 2 runs (78 to 81 atoms): 2 to 15 s each on one shared H100.", "rev-vdW-DF2 relaxation of a slab in our DFT code, 10 runs (78 to 81 atoms): 39 to 146 s each on 16 vCPUs (AMD EPYC, Intel Xeon).", "rev-vdW-DF2 single point on a slab in our DFT code, with a search for lower electronic states, 4 runs (78 to 81 atoms): 32 to 235 s each on 16 vCPUs (AMD EPYC, Intel Xeon).", "a search for a fragment's poses with the learned potential PET-MAD (81 atoms): 206 s on 16 vCPUs (AMD EPYC).", "r²SCAN+rVV10 single point on a slab in our DFT code, with a search for lower electronic states, 2 runs (78 to 81 atoms): 114 to 214 s each on 16 vCPUs (AMD EPYC, Intel Xeon).", "optB88-vdW single point on a slab in our DFT code, with a search for lower electronic states, 2 runs (78 to 81 atoms): 37 to 82 s each on 16 vCPUs (AMD EPYC, Intel Xeon).", "RPBE single point on a slab in our DFT code, with a search for lower electronic states, 2 runs (78 to 81 atoms): 26 to 40 s each on 16 vCPUs (AMD EPYC).", "rev-vdW-DF2 force constants of an adsorbate by finite differences in our DFT code (81 atoms): 279 s on 16 vCPUs (Intel Xeon)."]}